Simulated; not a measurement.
{"formula": "PrDyYb2S6", "space_group": "P2_1/m", "property": "orbital make-up of the electronic states", "method": {"name": "r²SCAN+rVV10, with Löwdin's projections of the states", "program": "our DFT code", "known_error": "In our tests on 61 crystals, our DFT code and VASP agreed within 0.05 eV on a centre and 1 point on a share nine times in ten, but another choice of orbitals often changes a share by 10 to 60% of itself, and typically moves a centre by 0.1 eV, or by 0.3 for an early metal's d and 0.7 for a metal's p."}, "notes": ["Our DFT code projects the states on free atoms' orbitals, made orthogonal by Löwdin's method, and our own script averages over energy, so counts and shares are approximate.", "A shell's centre is the mean energy of the middle 80% of its filled states, over all its element's atoms, and its marks are the means around their 10% and 90% points. Its count includes its share of the bonds, so a formally empty shell has one too.", "Energies are from the Fermi level, and states are counted down to −12 eV, or −17 for Pr 5d, Dy 5d, Yb 5d and S 3p. A shell may have gaps between its marks, so its centre is a mean and needn't be a level. Weight in a distant band can pull a mark far out, and the centre too.", "Densities of states are of both spins, and are converged to about 5%, except beside narrow peaks and in dips. Those at the Fermi level are averaged over about 0.1 eV, so beside a steep edge they take in its tail.", "The rest of the states lies in shells that aren't named, such as most elements' outer s, or in no orbital, as between the atoms. Most metals' empty p shells aren't projected on, so their neighbours' counts and shares take in part of that weight.", "The d shells of Pr, Dy and Yb are wide enough to take in part of the neighbours' states, so their weight in the filled states and at the Fermi level can be too high.", "These states are calculated without spin–orbit coupling, which would split Yb 4f.", "The remaining notes are on the crystal's structure and ground state.", "Pr and Dy are calculated as trivalent, with their 4f electrons held in the core, so those moments and levels are left out. Their PAW files are pslibrary's, regenerated with an added f projector that was set by agreement with VASP.", "r²SCAN binds trivalent Yb too weakly, by about 0.6 eV for each Yb atom beyond its usual error, and divalent YbCl₂ by 0.4, in our tests against measurement. It also puts Yb's filled 4f levels too high, which narrows the gap of a compound of divalent Yb or closes it.", "The ground state's values with spin–orbit coupling are our DFT code's without it, plus the changes that VASP finds in r²SCAN, since our DFT code can't add it with our PAW files that hold 4f electrons in the core.", "r²SCAN+rVV10 can give a metal moments that are too large, or that the real one lacks, and can choose the wrong order."], "caution": "The crystal's structure or ground state is in some doubt; see the notes after the results.", "values": {"filled_shells": {"Pr 5d": {"electrons_per_atom": 1.8, "centre_eV": null, "lower_mark_eV": null, "upper_mark_eV": -0.9}, "Dy 5d": {"electrons_per_atom": 1.8, "centre_eV": null, "lower_mark_eV": null, "upper_mark_eV": -0.9}, "Yb 5d": {"electrons_per_atom": 1.9, "centre_eV": null, "lower_mark_eV": null, "upper_mark_eV": -1.2}, "Yb 4f": {"electrons_per_atom": 13.3, "centre_eV": -1.63, "lower_mark_eV": -2.4, "upper_mark_eV": -0.9}, "S 3p": {"electrons_per_atom": 4.7, "centre_eV": -1.99, "lower_mark_eV": -3.5, "upper_mark_eV": -0.6}}, "states_at_the_fermi_level_per_eV_per_atom": 0.48, "mean_states_per_eV_per_atom_in_ranges_from_the_fermi_level": {"−1.5 to 0 eV": 1.33, "−0.3 to 0 eV": 0.34, "0 to 0.3 eV": 0.61, "0 to 1.5 eV": 0.13}, "shares_at_the_fermi_level_percent": {"Yb 4f": 71, "S 3p": 26, "Yb 5d": 1, "Pr 5d": 1, "the rest": 1}, "states_at_the_fermi_level_per_eV_per_atom_of_its_element": {"Pr 5d": 0.03, "Dy 5d": 0.024, "Yb 5d": 0.028, "Yb 4f": 1.72, "S 3p": 0.21}}, "structure": {"cell": {"a": 10.884, "b": 3.967, "c": 11.261, "beta": 108.55}, "sites": [["Pr", "2e", 0.0535, 0.25, 0.1984], ["Dy", "2e", 0.6807, 0.25, 0.004], ["Yb", "2e", 0.1611, 0.25, 0.5843], ["Yb", "2e", 0.4454, 0.25, 0.3354], ["S", "2e", 0.1182, 0.25, 0.9614], ["S", "2e", 0.393, 0.25, 0.5548], ["S", "2e", 0.4784, 0.25, 0.1126], ["S", "2e", 0.7314, 0.25, 0.771], ["S", "2e", 0.8041, 0.25, 0.2549], ["S", "2e", 0.9176, 0.25, 0.5943]], "relaxed_in": "r²SCAN+rVV10", "starting_structure": "a calculated one from the Materials Project"}, "ground_state": {"method": "r²SCAN+rVV10", "program": "our DFT code", "energy_above_hull_meV_per_atom": 27, "magnetic_order_without_the_4f_moments_of_Pr_and_Dy": "antiferromagnetic", "kind_of_order_is_decided_in_this_method": false}, "notes_on_the_results": {"notes": ["Part of Pr 5d lies far down, among the s bands, which pull its lower mark down to −10.6 eV, and can pull its centre too, which comes out at −3.08 eV, so neither is given as a value.", "Part of Dy 5d lies far down, among the s bands, which pull its lower mark down to −11.5 eV, and can pull its centre too, which comes out at −3.26 eV, so neither is given as a value.", "Part of Yb 5d lies far down, among the s bands, which pull its lower mark down to −11.9 eV, and can pull its centre too, which comes out at −4.56 eV, so neither is given as a value.", "Within 1.5 eV of the Fermi level the density of states, per eV and atom and averaged over about 0.1 eV, is highest (2.82) at −0.95 eV. It stays above half of that from −2.38 to −0.68 eV, which reaches beyond those 1.5 eV. Within 1.5 eV of the Fermi level it is lowest (0.000) at +1.10 eV.", "The remaining notes are on the crystal's structure and ground state.", "The crystal's relaxation moved far from the starting structure.", "Four compounds that might be among its lowest competing phases went uncalculated, so the energy above the hull may be too low.", "The magnetic order is undecided, since the lowest states are too close to rank with confidence.", "With an open 4f shell on Yb, the crystal may really have a gap: in our tests r²SCAN left none in NaYbS₂, to which HSE06 gave 2.2 eV."]}, "run_times": {"this_property": ["Our DFT code, r²SCAN+rVV10 single point with density of states (20 atoms, 144 k-points, 714-point k-mesh for the density of states, spin-polarised): 18 min on 16 vCPUs (AMD EPYC)."]}}